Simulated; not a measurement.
{"property": "binding of a point defect to a dislocation", "host": "AlAs", "host_structure": "zinc-blende", "dislocation": "30° Shockley partial", "burgers_vector": "1/6⟨112⟩, 2.32 Å long", "line": "⟨110⟩", "glide_plane": "{111}", "core": "As core", "form": "glide set, with its core atoms paired along the line", "defect": "interstitial O", "series": ["Interstitials at the 30° Shockley partial (As core) in AlAs, by defect", "Interstitial O at the dislocations of AlAs, by dislocation"], "definition": "The defect's energy in the perfect crystal less that at its best place found at the core, each over the same cell without it, so that a positive value means attraction. The defect is defined by the atoms added and removed, and may take any shape. The main value has the Fermi level at the middle of each method's own gap, and on each side the charge that HSE06 makes stable there, among those found. The cores' own bands keep their filling.", "cell": "A periodic cell of 576 atoms, 16.1 Å long along the line, has two straight dislocations of opposite sign, joined by a ribbon of intrinsic stacking fault. Each lies 19 Å from the nearest other, and the cell was strained to cancel its mean stress, except along the line. The two cores are chemically unlike, and can carry opposite charges, which shifts each one's electrostatic potential. One dislocation takes the defect.", "method": "Plane-wave PAW DFT in our DFT code, at 0 K, with no vibrations or spin–orbit coupling. Every run has a cutoff of 330 eV (the middle of its fade, and below the program's default for many elements), with our DFT code's larger frozen core for As, and Gaussian smearing of 0.01 eV. r²SCAN relaxed the structures, at its own lattice. The values in HSE06 and a dielectric-dependent r²SCAN hybrid (12.1% exact exchange, which is 1/ε∞ in r²SCAN) are single points on those. Each supercell's energy follows our DFT code's search for lower electronic states, magnetic ones included. The reference is a perfect supercell of 576 atoms with the same length along the line. Forces are under 0.02 eV/Å, at the k-point (¼, ¼, ¼). Charged cells have Kumagai and Oba's correction, with r²SCAN's static permittivity (a mean of 10.3), and the two cells are aligned by the potential at the atoms farthest from the cores. A charge counts only where our own test finds its carriers bound to the defect, and not spread through the cell or along a core. A carrier that only a hybrid's own relaxation would trap is missed.", "search": "At the core the learned potential PET-MAD made 96 relaxations, from unlike hollows and other places and from random leaps. At each charge of the main search another learned potential relaxed 76 starts. In 112 more in all, the interstitial had changed places with a near atom. DFT relaxed 26 structures: the lowest of those, and at other charges its own lowest and some with a bond opened. The perfect crystal was searched likewise, with 12 in DFT.", "known_errors": "This kind of calculation missed its small check against measurements. In Si, r²SCAN binds neutral O 44% and neutral B 90% more strongly than measured, and neutral Au 53% more weakly, though measurements average over sites. A weaker check of sites, mostly against images of nitride alloys, passed with 9 of 10: in eight cases in GaN, AlN and diamond (four from one experiment) r²SCAN puts the solute on the observed side of the core, as its size alone would, and in GaN it picks the dislocation that gathers more Al, but not the one that gathers more Mg. Binding energies in other hosts, and the charge levels, are unchecked. In 15 repeats, a cell with 1.8 times the atoms changed r²SCAN's binding by 0.025 eV (3%) on average, and by up to 0.08 eV (20%) for a charged dopant in GaAs. In 5, a longer line changed it by 0.016 eV (1%) on average. In 29 random cases, two searches from different seeds, one twice as wide and neither with exchanges of atoms, gave main values within 0.05 eV in 25. For a vacancy and an interstitial in SiC they differed by 0.6 and 0.7 eV (19 and 66%). In 6 cases the energy at some charge differed by over 0.1 eV, so the other charges and the levels are less sure. On 67 bindings in 14 semiconductors, r²SCAN in VASP differed by 0.024 eV (2%) on average, and at most by 0.18 eV (43%), for Cu in InP. That leaves out five in which VASP ended in another spin state, and those in which it gave no value. In 58 tests of r²SCAN, PBEsol and RPBE on small cells, these settings gave forces within 0.5% of those at 600 eV with the default cores.", "doubts": ["Some of these results are doubtful; see the notes after them."], "charge": {"at_the_core": 0, "in_the_perfect_crystal": 0}, "binding_energy_eV": {"r²SCAN": 1.32, "HSE06": 1.28, "dielectric-dependent r²SCAN hybrid": 1.35}, "by_charge": {"+2": {"r²SCAN at the core": "changes the other dislocation's bonds, probably by passing carriers to it", "r²SCAN in the perfect crystal": "leaves holes in a band"}, "0": {"r²SCAN at the core": "2 Al at 1.69–1.70 Å, 0.0 μB", "r²SCAN in the perfect crystal": "1 Al + 1 As at 1.69–1.76 Å, 0.0 μB", "binding_eV": {"r²SCAN": 1.32, "HSE06": 1.28}}, "−1": {"r²SCAN at the core": "2 Al at 1.70 Å, 1.0 μB", "r²SCAN in the perfect crystal": "3 Al at 1.81–1.85 Å, 1.0 μB", "binding_eV": {"r²SCAN": 1.25}}, "−2": {"r²SCAN at the core": "2 Al at 1.73–1.74 Å, 0.0 μB", "r²SCAN in the perfect crystal": "4 Al at 1.97–1.98 Å, 0.0 μB", "binding_eV": {"r²SCAN": 1.24, "HSE06": 1.18}}}, "charge_levels": {"about": "Transitions between the charges that count, in eV above the perfect crystal's valence edge, so with no shallow, hydrogen-like ones. HSE06 has only the charges that r²SCAN makes stable, or nearly so, in or near its gap, at the core or in the crystal. The core's are given only within the window in which the clean core stays neutral, as judged by the clean array's bands and by opening a bond to trap two carriers.", "r²SCAN": {"crystal's_gap": 1.81, "in_the_perfect_crystal": {"0/−2": 0.77}, "window": [0.69, 1.05], "at_the_core": {"0/−2": 0.81}, "binding_eV_with_the_Fermi_level_at_the_window's_ends": [1.32, 1.24]}, "HSE06": {"crystal's_gap": 2.09, "in_the_perfect_crystal": {"0/−2": 1.05}, "window": [0.68, 1.34], "at_the_core": {"0/−2": 1.1}, "binding_eV_with_the_Fermi_level_at_the_window's_ends": [1.28, 1.18]}}, "by_place": {"about": "r²SCAN's binding at each unlike place that it relaxed, with the charge 0 there and in the perfect crystal. It leaves out 2 where the defect didn't hold that charge or the other dislocation changed, which may be lower.", "columns": ["x from the core's middle (Å)", "y", "the clean site's volume (% over the crystal's)", "nearest atoms", "binding (eV)"], "rows": [[0.5, 3.1, 4.2, "2 Al at 1.69–1.70 Å", 1.32], [0.0, -0.1, 3.2, "2 Al at 1.72 Å", 1.04], [-2.5, 2.0, 2.2, "2 Al + 1 As at 1.81–1.97 Å", 0.98], [0.4, -0.1, 2.1, "1 Al + 1 As at 1.72–1.75 Å", 0.74], [0.8, 2.3, 4.9, "1 Al + 1 As at 1.71–1.78 Å", 0.73], [0.9, 2.4, 3.0, "1 Al + 1 As at 1.71–1.78 Å", 0.69]]}, "structures_in_r²SCAN": {"about": "Of the main states. Atoms are given in Å from the guest, with z along the line, and at the core y normal to {111}. The crystal's nearest neighbours are 2.46 Å apart. An interstitial's clean site is the six nearest atoms of the clean cell. A Löwdin charge depends on its basis, and suits only a comparison of the two places.", "clean_core": {"period_ang": 8.03, "in_8.03_ang_of_line": {"rings_of_3_4_5_or_7_atoms": {"5": 3}, "atoms_without_their_four_usual_neighbours": {"As bonded to 3 Al and 1 As": 2}}, "shortest_and_longest_bonds_ang": {"Al–As": [2.41, 2.55], "As–As": [2.53, 2.53]}, "least_and_greatest_bond_angle_deg": [91, 125]}, "at_the_core": {"ang_from_the_core's_middle": 3.1, "side": "away from the extra half-plane (stretched)", "clean_site's_Voronoi_volume_percent_over_the_crystal's": 4.2, "nearest_atoms": "2 Al at 1.69–1.70 Å", "host_atoms_that_moved_over_0.3_bonds": 2, "Lowdin_charge_e": -0.88, "moment_added_to_the_cell_muB": 0.0, "atoms": ["O 0.00 0.00 0.00", "Al -0.33 0.38 -1.62", "Al -0.43 0.37 1.61", "As 1.53 -0.76 2.34", "As -0.14 2.84 -1.63", "As -2.62 -0.54 -1.95", "As -2.64 -0.55 2.10", "As 1.12 -0.54 -3.37", "As -0.14 2.72 2.39", "Al 3.58 0.24 1.16", "Al -3.78 0.27 0.09", "Al 1.51 -3.11 1.59", "Al -1.29 3.64 0.38", "Al 1.48 -2.94 -2.88", "Al 2.22 3.53 -1.37", "As 3.42 2.67 0.70"]}, "in_the_perfect_crystal": {"nearest_atoms": "1 Al + 1 As at 1.69–1.76 Å", "host_atoms_that_moved_over_0.3_bonds": 0, "Lowdin_charge_e": -0.8, "moment_added_to_the_cell_muB": 0.0, "relaxation_volume_from_the_cell's_pressure_ang3": 12.9, "atoms": ["O 0.00 0.00 0.00", "Al 0.43 -1.63 0.00", "As 0.49 1.69 0.00", "As -1.91 -2.33 0.00", "Al -0.70 2.15 -2.09", "Al -0.70 2.15 2.09", "As 1.68 -2.21 -2.03", "As 1.68 -2.21 2.03", "Al 2.92 2.04 0.00", "As -2.95 1.14 -1.99", "As -2.95 1.14 1.99", "Al -2.95 -1.34 -1.98", "Al -2.95 -1.34 1.99", "As 0.50 1.15 -4.00", "As 0.50 1.15 4.00", "Al 0.49 -1.32 -3.99", "Al 0.49 -1.32 3.99"]}}, "notes_on_the_results": {"doubts": ["At the main charge, a state 0.07 eV lower in r²SCAN was set aside, as the other dislocation's bonds had changed in it."]}, "run_times": ["r²SCAN relaxation of the host alone in the dipole's cell, with a search for lower electronic states, in our DFT code (576 atoms): 28 s on one H100.", "a search of a defect's sites and shapes, with the learned potential PET-MAD, 2 runs (576 atoms): 359 to 395 s each on 16 vCPUs (AMD EPYC, Intel Xeon).", "r²SCAN relaxation of the defect in the dipole's cell, with a search for lower electronic states, in our DFT code, 26 runs (577 atoms): 31 to 140 s each on one H100.", "relaxations with a learned potential, and not DFT, 12 runs (577 atoms): 6 to 21 s each on one shared H100.", "r²SCAN relaxation of the host after the guest has left, in the dipole's cell, with a search for lower electronic states, in our DFT code, 5 runs (576 atoms): 30 to 42 s each on one H100.", "HSE06 single point of the defect in the dipole's cell, with a search for lower electronic states, in our DFT code, 2 runs (577 atoms): 53 to 54 s each on one H100.", "HSE06 single point of the host alone in the dipole's cell, with a search for lower electronic states, in our DFT code (576 atoms): 48 s on one H100.", "r²SCAN relaxation of carriers that the clean core traps, in the dipole's cell, with a search for lower electronic states, in our DFT code, 2 runs (576 atoms): 32 to 42 s each on one H100.", "HSE06 single point of carriers that the clean core traps, in the dipole's cell, with a search for lower electronic states, in our DFT code (576 atoms): 60 s on one H100.", "dielectric-dependent r²SCAN hybrid single point of the defect in the dipole's cell, with a search for lower electronic states, in our DFT code (577 atoms): 79 s on one H100.", "dielectric-dependent r²SCAN hybrid single point of the host alone in the dipole's cell, with a search for lower electronic states, in our DFT code (576 atoms): 67 s on one H100.", "r²SCAN relaxation of the host alone in the perfect supercell, with a search for lower electronic states, in our DFT code (576 atoms): 24 s on one H100.", "r²SCAN relaxation of the defect in the perfect supercell, with a search for lower electronic states, in our DFT code, 12 runs (577 atoms): 30 to 363 s each on one H100.", "HSE06 single point of the defect in the perfect supercell, with a search for lower electronic states, in our DFT code, 2 runs (577 atoms): 54 to 63 s each on one H100.", "HSE06 single point of the host alone in the perfect supercell, with a search for lower electronic states, in our DFT code (576 atoms): 50 s on one H100.", "dielectric-dependent r²SCAN hybrid single point of the defect in the perfect supercell, with a search for lower electronic states, in our DFT code (577 atoms): 78 s on one H100.", "dielectric-dependent r²SCAN hybrid single point of the host alone in the perfect supercell, with a search for lower electronic states, in our DFT code (576 atoms): 72 s on one H100."]}